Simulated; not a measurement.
{"formula": "Hg2SiF5", "space_group": "Cm", "property": "relaxed structure and formation energy", "method": {"name": "r²SCAN+rVV10", "program": "our DFT code", "known_error": "On layered crystals in our tests, it missed measured formation enthalpies by 0.08 eV per atom and volumes by 1.9% on average; but in 131 F-rich crystals, r²SCAN+rVV10, mostly without a U, made every volume smaller than the measured one, by 6% on average. Its competing phases and elements may have used any of our builds. Put on one zero, their energies agreed within 0.13 meV per atom in nine of ten, but about one magnetic run in fifty ended in another state."}, "notes": ["A learned potential took the relaxation's first steps, and DFT finished it. No distortion of lower symmetry was looked for, except any that an order of spins or orbitals brings, so the crystal may be unstable against one.", "The values with spin–orbit coupling rest on a further run, with no atom moved. All the others leave it out. In our tests on six compounds, our DFT code and VASP differed by 0.01 eV per atom on average in the coupling's effect on the formation energy.", "The hull is built from a list of measured and predicted phases of these elements, in the same method. Most of those were relaxed by a learned potential and then loosely by DFT, which in a few left the potential's cell as it was.", "The states at the Fermi level are averaged over about 0.1 eV.", "A label such as F1 counts that element's sites, in the structure's order.", "Our list of phases has no other structure of this formula, so none was compared."], "structure": {"cell": {"a": 5.098, "b": 10.273, "c": 5.516, "beta": 106.15}, "sites": [["Hg", "4b", 0, 0.2133, 0], ["Si", "2a", 0.4435, 0, 0.5511], ["F", "2a", 0.1909, 0, 0.6734], ["F", "2a", 0.2242, 0, 0.2591], ["F", "2a", 0.6673, 0, 0.8403], ["F", "4b", 0.0652, 0.3622, 0.4916]], "relaxed_in": "r²SCAN+rVV10", "before_relaxation": {"source": "a calculated one from the Alexandria database", "space_group": "Cm", "cell": {"a": 5.304, "b": 10.509, "c": 6.305, "beta": 112.42}, "sites": [["Hg", "4b", 0, 0.2188, 0], ["Si", "2a", 0.4651, 0, 0.5283], ["F", "2a", 0.2253, 0, 0.6296], ["F", "2a", 0.2287, 0, 0.2526], ["F", "2a", 0.7095, 0, 0.8013], ["F", "4b", 0.081, 0.3632, 0.4807]]}}, "values": {"formation_energy_eV_per_atom": -2.469, "energy_above_hull_meV_per_atom": 44, "cohesive_energy_eV_per_atom": 3.81, "band_gap_eV": 0.0, "states_at_fermi_level_per_eV_per_atom": 0.05, "unenhanced_sommerfeld_coefficient_mJ_per_K2_per_mol_of_atoms": 0.11, "density_g_per_cm3": 6.27, "volume_Å3_per_atom": 17.34, "magnetic_order": "none", "formation_energy_with_spin_orbit_eV_per_atom": -2.458, "band_gap_with_spin_orbit_eV": 0.0, "states_at_fermi_level_with_spin_orbit_per_eV_per_atom": 0.05, "dimensions_of_bonding": 3, "is_polar": true, "nearest_neighbours_Å": {"Si–F": 1.61, "Hg–Hg": 2.66}, "neighbours": {"Hg": "2 Hg at 2.66 Å and 2 F at 2.69 and 2.76 Å [1 more F at 3.05 Å]", "Si": "5 F at 1.61 to 1.69 Å [SiF₅ trigonal bipyramid]", "F1": "1 Si at 1.61 Å", "F2": "1 Si at 1.69 Å and 2 Hg at 2.69 Å", "F3": "1 Si at 1.68 Å and 2 Hg at 2.76 Å", "F4": "1 Si at 1.62 Å"}, "shortest_distances_of_other_pairs_Å": {"Hg–Si": 3.81}, "lowest_mixture_of_other_formulas": [{"formula": "Hg3SiF6", "space_group": "C2/m", "share_of_atoms": 0.625, "formation_energy_eV_per_atom": -2.32, "structure_is_from": "our own calculations"}, {"formula": "SiF4", "space_group": "I-43m", "share_of_atoms": 0.312, "formation_energy_eV_per_atom": -3.401, "structure_is_from": "the Materials Project"}, {"formula": "Hg", "share_of_atoms": 0.062}], "energy_above_that_mixture_meV_per_atom": 44}, "notes_on_the_results": {"notes": ["The formation energy is relative to solid Hg, diamond Si and F₂ molecules.", "No lower state came from starting with parallel spins."]}, "run_times": {"relaxation_and_ground_state": ["The learned potential PET-MAD, first guess at the structure, which DFT may not use (8 atoms): 11 s on 4 vCPUs (AMD EPYC).", "Our DFT code, r²SCAN+rVV10 single point, 4 runs (8 atoms): from 7 s (144 k-points, light settings) to 17 s (144 k-points, spin-polarised, light settings) on 4 vCPUs, summing to 47 s.", "Our DFT code, r²SCAN+rVV10 relaxation (8 atoms, 294 k-points, 10 steps): 5 s on one H100 GPU.", "Our DFT code, r²SCAN+rVV10 relaxation, 2 runs (8 atoms): 45 s (288 k-points, 6 steps) and 93 s (720 k-points, 7 steps) on 4 vCPUs (Intel Xeon 6975P-C).", "Our DFT code, r²SCAN+rVV10 single point with band energies (8 atoms, 320 k-points, bands at 452 k-points): 3 s on one H100 GPU.", "Our DFT code, r²SCAN+rVV10 single point with density of states (8 atoms, 180 k-points, 1,440-point k-mesh for the density of states): 43 s on 4 vCPUs (Intel Xeon Platinum 8488C).", "Our DFT code, r²SCAN+rVV10+SOC single point with density of states (8 atoms, 180 k-points, 1,440-point k-mesh for the density of states): 35 s on 16 vCPUs (AMD EPYC).", "Together these used 25 vCPU-minutes and 8 s of an H100."]}}